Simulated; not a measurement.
{"material": "amorphous As₃₇Ge₂₈Te₃₅", "family": "selector and phase-change alloys", "design": {"base": "Ge", "second": "Te", "second_percent": 35, "third": "As", "third_percent": 37, "fourth": null, "fourth_percent": 0}, "nominal_atomic_percent": {"As": 37.0, "Ge": 28.0, "Te": 35.0}, "method": "One cell of this glass, which learned potentials quenched from the melt and DFT then relaxed. One cell's values scatter about the glass's. The melts were cooled under a load, which was chosen to bring six trial glasses near their measured densities. So fast a quench leaves more disorder than a real glass has, and the composition may really crystallise or unmix. VASP then calculated the cells in r²SCAN+rVV10 at one k-point, without spin. A cell counts as relaxed if no force is over 0.15 eV/Å. A learned potential proposes how the ions follow a strain or a field, and directions in which it slides are pinned. That can leave one cell's modulus a fifth too high. The moduli are Voigt's averages, an upper bound. Neighbours are counted within 0.4 Å of the sum of their covalent radii but not across four-membered rings, and their means are over the atoms. The mean bond length averages each kind of bond's median. The formation energy is from the elements' crystals and molecules, whose runs had their own cutoff and k-meshes, with no correction. The electrons' responses are plain r²SCAN's. The spectrum is of independent electrons on a finer mesh, with the empty bands raised by HSE06's shift. Tauc's line is fitted where α is 100,000 to 400,000 per cm. The index is at 1550 nm, from that spectrum alone. The index leaves out the defects' absorption, below the Tauc gap or under 0.25 eV in r²SCAN. A nearly gapless cell's index can be a fifth from the others'.", "check_against_measurements": {"summary": "Against measurements on chalcogenide films and glasses, this method's mean error, and its root-mean-square error in a change, were: density 3% low and 4% (32 cases, and 1 with no value); Young's modulus 14% low and 20% (32 cases); index 7% high and 11% (18 cases); dielectric constant κ 4% high and 24% (8 cases, and 2 with no value); Tauc gap 22% low and 29% (27 cases). Over amorphous materials of all sorts, they were 1% high and 2% for 50 bond lengths, and 1% high and 13% for 53 coordination numbers. Between like materials the Tauc gap did no better than predicting no change. There were too few cases to judge dielectric constant κ. No formation energy or thermal conductivity was compared.", "properties": {"density": {"bar": "met", "least_change_taken_as_resolved": "10%"}, "Young's modulus": {"bar": "missed, with an error in a change of 20%, against a bar of 13% and 44% for predicting no change", "least_change_taken_as_resolved": "22%"}, "refractive index": {"bar": "missed, with an error in a change of 11%, against a bar of 3.5% and 22% for predicting no change", "least_change_taken_as_resolved": "13%"}, "mean bond length": {"bar": "missed, with an error in a change of 2.7% among films, against a bar of 2% and 22% for predicting no change", "least_change_taken_as_resolved": "4%"}, "mean coordination number": {"bar": "missed, with an error in a change of 13% (15% among films), against a bar of 10% and 69% for predicting no change", "least_change_taken_as_resolved": "17%"}}, "failed": {"Tauc gap, between like materials": "an error in a change of 29%, against a bar of 9% and 24% for predicting no change"}}, "doubts": ["Its gap in r²SCAN is under 0.25 eV on the spectrum's finer mesh, and defect levels often inflate such a cell's ε∞, which here is 15.8."], "atoms_in_the_cell": {"As": 38, "Ge": 29, "Te": 36}, "density_g_per_cm3": 5.19, "youngs_modulus_gpa": 27.598, "mean_coordination": 2.971, "mean_bond_length_angstrom": 2.576, "formation_energy_ev_per_atom": 0.09, "refractive_index": 4.269, "tauc_gap_ev": 0.455, "bulk_modulus_gpa": 22.089, "shear_modulus_gpa": 10.682, "electronic_dielectric_constant": 15.831, "hse06_gap_between_levels_at_gamma_ev": 0.508, "failures": [], "structure_from_the_learned_potential": {"cubic_cell_side_angstrom": 14.509, "positions_angstrom": {"As": [[9.24, 8.06, 4.144], [13.312, 8.019, 8.603], [13.2, 4.553, 12.203], [3.068, 3.5, 8.188], [3.486, 14.06, 8.798], [7.478, 14.084, 8.085], [6.759, 5.035, 0.111], [8.976, 14.493, 11.578], [13.533, 9.214, 3.955], [0.119, 13.125, 11.004], [14.152, 10.027, 1.739], [12.129, 9.598, 0.408], [12.088, 10.601, 5.331], [12.88, 6.841, 3.725], [11.302, 6.312, 0.928], [5.34, 7.737, 1.808], [11.018, 3.835, 13.13], [1.969, 6.433, 11.787], [3.784, 2.026, 11.788], [10.284, 6.255, 13.182], [3.03, 11.89, 12.527], [4.39, 7.696, 5.774], [8.628, 12.748, 9.827], [7.328, 7.379, 0.332], [10.343, 3.398, 9.98], [1.573, 11.06, 10.723], [2.494, 9.659, 3.155], [11.677, 11.53, 11.679], [11.008, 6.745, 5.331], [14.475, 9.614, 11.936], [13.345, 11.212, 13.457], [11.8, 3.846, 0.989], [10.686, 14.162, 5.11], [1.156, 9.038, 5.165], [11.566, 6.631, 9.791], [5.995, 8.408, 7.5], [12.614, 4.357, 9.777], [12.427, 6.927, 12.116]], "Ge": [[1.589, 8.312, 13.289], [9.283, 0.907, 3.437], [2.808, 1.548, 1.975], [5.546, 0.158, 4.112], [10.084, 10.39, 3.879], [2.698, 5.16, 1.251], [2.306, 12.835, 5.597], [1.47, 2.157, 3.938], [12.649, 1.107, 5.537], [0.436, 6.594, 5.108], [10.427, 11.12, 1.417], [9.297, 0.726, 6.859], [4.471, 9.85, 4.59], [4.401, 5.275, 9.377], [10.908, 1.064, 10.446], [1.137, 0.282, 9.377], [10.872, 13.527, 12.869], [9.073, 6.699, 1.963], [6.584, 6.22, 8.539], [4.521, 13.04, 10.881], [1.95, 12.089, 3.281], [8.098, 9.046, 6.344], [4.883, 4.23, 11.584], [4.338, 1.752, 9.39], [14.013, 0.018, 7.443], [9.935, 3.098, 7.581], [11.663, 8.608, 6.82], [6.179, 0.743, 0.762], [9.677, 2.807, 1.797]], "Te": [[6.378, 9.943, 2.817], [8.385, 1.932, 14.246], [7.574, 13.63, 2.463], [6.899, 2.02, 8.939], [0.551, 6.793, 0.663], [7.504, 1.859, 5.175], [8.399, 4.538, 3.231], [4.182, 5.927, 13.394], [3.284, 7.569, 9.863], [4.543, 11.756, 6.379], [8.39, 5.19, 6.93], [9.748, 9.835, 12.238], [2.133, 4.695, 4.352], [13.626, 1.475, 3.158], [12.63, 0.969, 12.419], [0.295, 12.047, 7.058], [5.708, 6.212, 4.063], [8.345, 11.007, 14.316], [9.709, 9.267, 8.395], [3.486, 13.476, 1.637], [5.137, 2.542, 2.637], [11.158, 13.611, 0.984], [14.019, 12.537, 2.547], [1.449, 13.947, 13.113], [11.677, 13.864, 8.596], [7.481, 4.516, 12.097], [1.215, 2.923, 9.998], [0.262, 6.084, 7.617], [1.556, 2.901, 0.18], [5.761, 0.317, 12.284], [8.22, 11.541, 5.38], [7.574, 7.023, 10.817], [6.469, 11.356, 10.495], [2.586, 0.925, 5.98], [3.656, 9.631, 14.13], [12.008, 3.563, 6.089]]}}, "structure_relaxed_by_dft": {"cubic_cell_side_angstrom": 14.51, "positions_angstrom": {"As": [[9.17, 8.046, 4.099], [13.419, 7.926, 8.544], [13.267, 4.717, 12.128], [3.097, 3.457, 8.251], [3.479, 14.018, 8.814], [7.5, 14.044, 8.077], [6.558, 5.144, 0.091], [8.963, 0.06, 11.51], [13.495, 9.091, 3.864], [0.075, 13.094, 11.014], [14.123, 9.977, 1.666], [12.041, 9.559, 0.389], [12.142, 10.569, 5.263], [12.774, 6.73, 3.715], [11.371, 6.304, 0.761], [5.387, 7.766, 1.862], [11.114, 3.819, 13.051], [1.838, 6.281, 11.61], [3.801, 1.945, 11.875], [10.201, 6.197, 13.091], [2.99, 11.855, 12.727], [4.449, 7.762, 5.891], [8.676, 12.74, 9.82], [7.352, 7.414, 0.347], [10.362, 3.484, 10.029], [1.562, 11.02, 10.874], [2.525, 9.621, 3.144], [11.686, 11.558, 11.654], [10.896, 6.768, 5.357], [14.344, 9.518, 11.906], [13.309, 11.151, 13.467], [11.865, 3.847, 0.933], [10.672, 14.244, 5.166], [1.111, 8.875, 5.1], [11.533, 6.574, 9.546], [5.968, 8.513, 7.703], [12.655, 4.314, 9.701], [12.215, 7.014, 11.925]], "Ge": [[1.411, 8.103, 13.188], [9.295, 1.018, 3.471], [2.829, 1.531, 1.983], [5.563, 0.152, 4.167], [10.068, 10.352, 3.914], [2.806, 5.179, 1.127], [2.277, 12.803, 5.622], [1.483, 2.119, 3.95], [12.645, 1.184, 5.57], [0.407, 6.431, 5.032], [10.411, 11.139, 1.461], [9.273, 0.816, 6.899], [4.485, 9.865, 4.614], [4.417, 5.249, 9.434], [10.94, 1.124, 10.419], [1.168, 0.246, 9.424], [10.832, 13.56, 12.845], [9.229, 6.81, 1.904], [6.564, 6.261, 8.588], [4.454, 12.865, 10.904], [1.951, 12.055, 3.305], [8.238, 8.978, 6.581], [4.885, 4.17, 11.631], [4.352, 1.693, 9.448], [14.053, 0.137, 7.457], [9.887, 3.202, 7.633], [11.732, 8.622, 6.803], [6.196, 0.863, 0.746], [9.72, 2.865, 1.751]], "Te": [[6.322, 10.056, 2.78], [8.408, 1.981, 14.192], [7.61, 13.747, 2.424], [6.924, 1.916, 9.08], [0.507, 6.636, 0.67], [7.483, 1.947, 5.225], [8.52, 4.644, 3.154], [4.116, 6.028, 13.271], [3.294, 7.562, 9.844], [4.541, 11.771, 6.385], [8.321, 5.247, 6.909], [9.711, 9.878, 12.244], [2.228, 4.663, 4.278], [13.627, 1.481, 3.17], [12.649, 0.991, 12.417], [0.242, 12.121, 7.105], [5.754, 6.335, 4.134], [8.351, 11.116, 14.296], [10.032, 9.481, 8.584], [3.562, 13.467, 1.705], [5.126, 2.556, 2.752], [11.187, 13.628, 0.96], [14.03, 12.486, 2.511], [1.319, 14.008, 13.096], [11.697, 13.906, 8.583], [7.494, 4.569, 12.161], [1.27, 2.864, 10.09], [0.329, 5.938, 7.554], [1.596, 2.911, 0.181], [5.705, 0.153, 12.336], [8.279, 11.524, 5.497], [7.664, 7.052, 10.815], [6.549, 11.313, 10.428], [2.574, 0.88, 6.025], [3.44, 9.463, 14.02], [11.928, 3.641, 6.054]]}}, "run_times": ["melt and quench on a learned NEP in LAMMPS, and an anneal on PET-MAD-S 1.6, 6 runs (97 to 103 atoms): 1,063 to 1,611 s each on 4 vCPUs (AMD EPYC).", "r²SCAN+rVV10 relaxation in VASP, 6 runs (97 to 103 atoms): 458 to 774 s each on 16 vCPUs (AMD EPYC, Intel Xeon).", "r²SCAN response to a field in VASP, 3 runs (97 to 103 atoms): 2,236 to 4,884 s each on 16 vCPUs (AMD EPYC, Intel Xeon).", "r²SCAN+rVV10 elastic constants in VASP, 6 runs (97 to 103 atoms): 648 to 1,539 s each on 16 vCPUs (AMD EPYC).", "HSE06 levels in VASP, 4 runs (97 to 103 atoms): 149 to 473 s each on 16 vCPUs (AMD EPYC, Intel Xeon).", "r²SCAN optical spectrum in VASP, 4 runs (97 to 103 atoms): 702 to 996 s each on 16 vCPUs (AMD EPYC).", "r²SCAN+rVV10 force constants in VASP, 2 runs (103 atoms): 513 to 753 s each on 16 vCPUs (AMD EPYC, Intel Xeon).", "r²SCAN response to a field in VASP, with no result: 93 s on 16 vCPUs (AMD EPYC)."]}